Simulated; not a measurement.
{"formula": "BaAl2O4", "space_group": "P6_322", "property": "point defect", "of": {"defect": "O vacancy", "site": ["O", "2c", "1/3", "2/3", 0.25]}, "method": {"name": "r²SCAN supercell at one k-point, searched from several starting structures in PBEsol, corrected for its size, and set against HSE06's band edges", "program": "VASP 6.6.1, with our DFT code for the band edges and the permittivity, and pydefect 0.10.1 for the correction", "known_error": "Seven anion vacancies' levels were 0.6 eV from measured ones on average; formation energies were 0.5 eV off for Schottky and Frenkel pairs, nearly all in halides, and a like calculation of neutral oxygen vacancies was 0.8 eV off."}, "notes": ["The remaining notes are on the crystal's structure and ground state.", "The gap in r²SCAN is typically 20 to 30% too narrow, by our tests."], "caution": "Some of these results are doubtful; see the notes after them.", "values": {"host_band_gap_eV": 5.61, "stable_charges": [2, 1, 0], "further_charges_may_be_stable": true, "transition_levels": [{"charges": "+2/+1", "above_valence_band_eV": 2.71, "below_conduction_band_eV": 2.9}, {"charges": "+1/0", "above_valence_band_eV": 3.24, "below_conduction_band_eV": 2.37}], "formation_energy_with_fermi_level_at_valence_band_top_eV": {"+2": -5.09, "+1": -2.39, "0": 0.85}, "formation_energy_with_fermi_level_in_mid_gap_eV": 0.42, "growth_for_these_energies": {"favours_the_defect": "most", "chemical_potentials_from_elements_at_0_K_eV": {"O": -5.59}, "in_equilibrium_with": ["solid BaAl₄ from the Materials Project", "solid Ba₂₁Al₄₀ from the Materials Project"]}, "opposite_growth": {"chemical_potentials_from_elements_at_0_K_eV": {"O": -1.1}, "in_equilibrium_with": ["O₂ gas at 1000 K and 1 bar"], "adds_to_formation_energy_eV": 4.49}, "unpaired_electrons": {"+2": 0, "+1": 1, "0": 0}, "capture_of_a_carrier": {"charge_before": 2, "captures": "electron", "zero_phonon_line_eV": 2.9, "relaxation_energy_eV": 1.87, "mean_phonon_energy_meV": 34, "huang_rhys_factor": 54.3, "classical_barrier_to_nonradiative_capture_eV": 0.14, "emission_peak_if_radiative_eV": 1.03, "emission_width_at_300_K_eV": 0.78}}, "structure": {"cell": {"a": 5.203, "c": 8.895}, "sites": [["Ba", "2b", 0, 0, 0.25], ["Al", "4f", "1/3", "2/3", 0.0541], ["O", "2c", "1/3", "2/3", 0.25], ["O", "6g", 0.6463, 0, 0]], "relaxed_in": "r²SCAN", "starting_structure": "a calculated one from the Materials Project"}, "ground_state": {"method": "r²SCAN", "program": "our DFT code", "energy_above_hull_meV_per_atom": 0, "magnetic_order": "none"}, "notes_on_the_results": {"notes": ["The perfect crystal gains by a distortion that a defect or a carrier set off in another calculation, so it is probably unstable at 0 K, and these numbers are for the undistorted form.", "Charges from +2 to 0 were calculated, in a supercell of 56 atoms whose images lie 10.3 Å apart. There, at one mean-value k-point, away from Γ, VASP relaxed eight defect structures with PBEsol, and then, with r²SCAN, the best at each charge that the defect held. A relaxation stops, often at its first step in the second functional, once it is predicted to gain under 4 meV more in the first or 8 meV in the second, and that gain is counted. One that runs out of steps may have up to 50 meV left. The size correction (after Kumagai and Oba) uses a static permittivity of 11.9 to 13.0 by axis. Of two sites it is on the one that is lowest at a charge of +2, by 0.09 eV in PBEsol. Its other charges were started only there, and on another site its levels may differ.", "Aligned by the mean electrostatic potential, HSE06's valence-band top lies 0.80 eV below r²SCAN's, and its conduction-band bottom 0.28 eV above r²SCAN's, whose gap is 4.52 eV with the supercell's settings. Unless it is said below, a deep level stays put while those edges move, so its depth changes by that edge's shift.", "At a charge of +2, its 2 nearest Al (at first 1.74 Å away) move about 0.25 Å outwards. At a charge of +1, with one unpaired electron and 88% of the atoms' spin on two Al and six O, its 2 nearest Al (at first 1.74 Å away) move about 0.1 Å inwards. At a charge of 0, its 2 nearest Al (at first 1.74 Å away) move about 0.3 Å inwards.", "At a charge of +2 the defect can capture an electron from the conduction-band bottom, which frees 2.90 eV. The atoms then move, by 3.1 amu^½ Å in mass-weighted distance, and give 1.87 eV to phonons, so the emission peaks at 1.03 eV. Of that relaxation, 0.62 eV is the correction for the cell's size, mostly for the ions' polarisation beyond it. The motion and its forces are only those within the cell. By the forces that set off that motion, the phonons' mean energy is 34 meV, and so the Huang–Rhys factor is 54. That makes the band 0.60 eV wide at half its height in the cold, and 0.78 eV at 300 K. The two states' parabolas cross 0.14 eV up, which is the classical barrier to capture without light. Any error in HSE06's gap passes into these energies. Stiff modes rule the phonons' mean energy, so the Huang–Rhys factor is a lower bound. In our tests in GaN, this method's emission peaks were 0.15 to 0.9 eV too low.", "No run was made at a negative charge, since the search stops where PBEsol shows no level of the defect's own for more electrons, so such a state isn't ruled out.", "O₂ is taken as no richer than at 1000 K and 1 bar, and all else is at 0 K. With the Fermi level less than 2.55 eV above the valence-band top its energy is below zero, so it would form until it had pushed the Fermi level back.", "HSE06 often makes so wide a gap too narrow, by a few tenths of an eV or, in the widest, by over 2 eV, so levels may lie further from one edge or both than is given, and one just inside the true gap may be missed. The edges' error also passes into the formation energies of charged states, and of those with a shallow or localised carrier.", "Another form of this crystal is 4 meV per atom lower, so this one may be unstable to a distortion that this supercell can't hold."]}, "run_times": {"this_property": ["Our DFT code, r²SCAN single point (14 atoms, 75 k-points): 8 s on 4 vCPUs (AMD EPYC).", "Our DFT code, HSE06 single point with band energies (14 atoms, 48 k-points, bands at 3 k-points): 36 s on 16 vCPUs (Intel Xeon).", "Our DFT code, r²SCAN single point with band energies (14 atoms, 144 k-points, bands at 4 k-points): 13 s on 4 vCPUs (AMD EPYC).", "Our DFT code, r²SCAN DFPT Γ-point phonons, permittivity and Born charges with their ground state (14 atoms, 75 k-points, 75-point k-mesh for the density and further k-points of its own for the field's response): 22 s on 16 vCPUs (AMD EPYC).", "pydefect, finite-size charge corrections, 9 runs: 2 s each on 4 vCPUs (AMD EPYC), summing to 18 s.", "Its runs, timed or not, include those on the perfect crystal, and any on an element, but not those behind its hull of competing phases."]}}